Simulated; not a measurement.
{"formula": "FrNa2PS4", "space_group": "I-42m", "property": "refractive index and optical absorption", "method": {"name": "r²SCAN+rVV10 by independent particles, moved to HSE06's gap, without excitons, local fields, phonons or spin–orbit coupling", "program": "dft", "known_error": "In our tests on 54 crystals with direct gaps over 1.2 eV, it missed the refractive index measured below the gap by 3% on average, while Abbe numbers were about a quarter too high, and absorption near the edge was often only half the measured."}, "notes": ["The onsets share the error of HSE06's gap. In our tests on 150 semiconductors to which it gave 1 to 4 eV, HSE06 missed the measured gap by 0.3 eV on average, and was up to about 1 eV too narrow in ionic ones.", "Coordinates of k are in the reciprocal axes of the conventional cell.", "The remaining notes are on the crystal's structure and ground state.", "Nearly all the compounds of Fr from which the hull is built are copies of like elements' compounds, so a missing competing phase is likelier than usual.", "The gap in r²SCAN+rVV10 is typically 20 to 30% too narrow, by our tests."], "values": {"refractive_index_at_long_wavelengths": 1.94, "electronic_permittivity": 3.75, "refractive_index_at_589_nm": 1.99, "refractive_index_at_589_nm_by_polarisation": {"across c": 1.99, "along c": 1.98}, "birefringence_at_long_wavelengths": 0.012, "birefringence_at_589_nm": 0.013, "abbe_number": 24, "onset_of_direct_absorption_at_1_per_μm_eV": 4.41, "onset_above_band_gap_eV": 0.66, "onset_of_direct_absorption_at_10_per_μm_eV": 5.29, "direct_absorption_at_589_nm_per_μm": 0, "efficiency_of_an_ideal_solar_cell_0.5_μm_thick_by_direct_absorption_percent": 0.0}, "structure": {"cell": {"a": 7.092, "c": 8.705}, "sites": [["Fr", "2a", 0, 0, 0], ["Na", "4d", 0, 0.5, 0.25], ["P", "2b", 0, 0, 0.5], ["S", "8i", 0.1691, 0.1691, 0.3673]], "relaxed_in": "r²SCAN+rVV10", "starting_structure": "a guess, made by putting other elements into another crystal's structure, with its cell estimated from like compounds, by learned potentials and a fit to DFT's volumes"}, "ground_state": {"method": "r²SCAN+rVV10", "program": "dft", "energy_above_hull_meV_per_atom": 35, "magnetic_order": "none"}, "notes_on_the_results": {"notes": ["Every transition is moved up by 0.81 eV, which makes the least direct gap 3.82 eV, as in HSE06. The band gap in HSE06 is 3.74 eV, and without phonons nothing is absorbed between the two.", "The transition across r²SCAN+rVV10's least direct gap, at the zone-boundary point k = (0, 0, 1), is weak: its Kane energy 2|p|²/m is 0.03 eV, as a mean over polarisations (0.05 across c and 0.00 along c). That is summed over the 3 transitions within about 0.03 eV of the lowest. The first transition at that point whose mean Kane energy is 1 eV or more lies 1.91 eV higher.", "Direct absorption that is under 1 per μm, but can still matter in a thick piece, begins at the least direct gap of 3.82 eV.", "Some polarisation reaches 1 per μm at 4.26 eV, and at 4.52 eV all of them do, a spread of 0.26 eV. By axis, it is first reached at 4.52 eV across c and 4.26 eV along c.", "Up to 11 eV, the mean ε₂, smoothed by 0.1 eV, has peaks of 5.4 at 5.8 eV, 5.6 at 6.5 eV, 7.3 at 8.8 eV and 5.5 at 9.8 eV."]}, "run_times": {"this_property": ["HSE06 single point with band energies (8 atoms, 75 k-points, bands at 4 k-points): 23 s on 16 vCPUs (Intel Xeon).", "r²SCAN+rVV10 single point with independent-particle optics, 2 runs (8 atoms, 72 k-points): 14 s (1 k-point for the optics, 18 empty bands) and 59 s (40 empty bands, k·p interpolation between the k-points) on 4 vCPUs (AMD EPYC).", "Together these used 11 vCPU-minutes."]}}